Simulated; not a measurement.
{"formula": "MoCoZn2", "space_group": "P4mm", "property": "electric field gradients and quadrupole couplings", "method": {"name": "r²SCAN", "program": "dft", "known_error": "In our tests on 74 crystals, none a known magnet or with a U, 83 quadrupole couplings lay typically 10% from the measured ones, but small ones can be far off, and in four salts with nearly degenerate d orbitals Fe's Mössbauer splittings were mostly 1.6 to 3 times too large."}, "notes": ["The gradients are for atoms at rest. Vzz is the tensor's principal value of largest size. A coupling is the size of eQVzz/h, for the isotope's tabulated quadrupole moment Q (Stone, IAEA, INDC(NDS)-0833, 2021). A site's number counts its element's sites in the structure's order.", "The gradients are those of the magnetic state, whose order, uneven filling of the orbitals or slight distortion can give a site a gradient or an asymmetry that the structure's symmetry forbids. Where it makes a site's atoms differ, the largest is given. An NQR line leaves out the hyperfine field of that order, which would split it.", "The remaining notes are on the crystal's structure and ground state.", "r²SCAN puts the magnetic metals Cr, Fe and Co too low in energy beside many of their compounds, so one that has been made can seem unstable, most of all where that element is among its competing phases.", "r²SCAN can give a metal moments that are too large, or that the real one lacks, and can choose the wrong order."], "caution": "Some of these results are doubtful; see the notes after them.", "structure": {"cell": {"a": 2.772, "c": 6.941}, "sites": [["Mo", "1a", 0, 0, 0], ["Co", "1b", 0.5, 0.5, 0.2371], ["Zn", "1a", 0, 0, 0.4634], ["Zn", "1b", 0.5, 0.5, 0.7196]], "relaxed_in": "r²SCAN", "starting_structure": "a calculated one from the Alexandria database"}, "values": {"sites": {"Mo": {"Vzz_1e21_V_per_m2": 5.08, "asymmetry": 0.0, "isotope": "95Mo", "quadrupole_coupling_size_MHz": 2.7, "highest_NQR_line_MHz": 0.811}, "Co": {"Vzz_1e21_V_per_m2": 2.02, "asymmetry": 0.0, "Vzz_axis": "along c", "isotope": "59Co", "quadrupole_coupling_size_MHz": 20.5, "highest_NQR_line_MHz": 4.39}, "Zn1": {"Vzz_1e21_V_per_m2": 1.12, "asymmetry": 0.0, "isotope": "67Zn", "quadrupole_coupling_size_MHz": 3.31, "highest_NQR_line_MHz": 0.993}, "Zn2": {"Vzz_1e21_V_per_m2": 0.06, "asymmetry": 0.0, "isotope": "67Zn", "quadrupole_coupling_size_MHz": 0.185, "highest_NQR_line_MHz": 0.055}}}, "ground_state": {"method": "r²SCAN", "program": "dft", "energy_above_hull_meV_per_atom": 67, "magnetic_order": "antiferromagnetic"}, "notes_on_the_results": {"notes": ["By Löwdin's projections, Co's d orbitals hold 7.84 electrons, and dxy + dx²−y² − (dxz + dyz)/2 − dz² is +0.05, with z along the axis of Vzz. These counts move charge from anions to cations, so they compare only between sites with like neighbours, and to about 0.03 electron. A positive imbalance makes Vzz more positive, but uneven p orbitals, which aren't counted, often outweigh it.", "At Mo, Zn1 and Zn2, a coarser mesh of k-points may change the gradient by up to a quarter, or by 0.04 × 10²¹ V/m² where it is small."]}, "run_times": {"this_property": ["r²SCAN single point with electric field gradients, 2 runs (8 atoms, spin-polarised): 46 s (1,728 k-points) and 75 s (3,600 k-points) on 16 vCPUs (Intel Xeon).", "r²SCAN single point (8 atoms, 1,944 k-points, spin-polarised): 26 s on 16 vCPUs (AMD EPYC).", "Together these used 39 vCPU-minutes."]}}